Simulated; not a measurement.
{"formula": "Ba2SrCaPt", "space_group": "P4/mmm", "property": "orbital make-up of the electronic states", "method": {"name": "r²SCAN, with Löwdin's projections of the states", "program": "our DFT code", "known_error": "In our tests on 61 crystals, our DFT code and VASP agreed within 0.05 eV on a centre and 1 point on a share nine times in ten, but another choice of orbitals often changes a share by 10 to 60% of itself, and typically moves a centre by 0.1 eV, or by 0.3 for an early metal's d and 0.7 for a metal's p."}, "notes": ["Our DFT code projects the states on free atoms' orbitals, made orthogonal by Löwdin's method, and our own script averages over energy, so counts and shares are approximate.", "A shell's centre is the mean energy of the middle 80% of its filled states, over all its element's atoms, and its marks are the means around their 10% and 90% points. Its count includes its share of the bonds, so a formally empty shell has one too.", "Energies are from the Fermi level, and states are counted down to −12 eV, or −17 for Ba 5p. A shell may have gaps between its marks, so its centre is a mean and needn't be a level. Weight in a distant band can pull a mark far out, and the centre too.", "Densities of states are of both spins, and are converged to about 5%, except beside narrow peaks and in dips. Those at the Fermi level are averaged over about 0.1 eV, so beside a steep edge they take in its tail.", "The rest of the states lies in shells that aren't named, such as most elements' outer s, or in no orbital, as between the atoms. Most metals' empty p shells aren't projected on, so their neighbours' counts and shares take in part of that weight.", "The empty d shells of Ba, Sr and Ca are projected on for the shares, and not for the counts.", "The d shells of Ba, Sr and Ca are wide enough to take in part of the neighbours' states, so their weight at the Fermi level can be too high.", "These states are calculated without spin–orbit coupling, which would split Ba 5p and Pt 5d."], "structure": {"cell": {"a": 6.284, "c": 5.83}, "sites": [["Ba", "2e", 0, 0.5, 0.5], ["Sr", "1a", 0, 0, 0], ["Ca", "1c", 0.5, 0.5, 0], ["Pt", "1d", 0.5, 0.5, 0.5]], "relaxed_in": "r²SCAN", "starting_structure": "a calculated one from the Alexandria database"}, "values": {"filled_shells": {"Ba 5p": {"electrons_per_atom": 6.0, "centre_eV": -14.08, "lower_mark_eV": -14.2, "upper_mark_eV": -13.9}, "Pt 5d": {"electrons_per_atom": 9.5, "centre_eV": -2.91, "lower_mark_eV": -3.1, "upper_mark_eV": -2.5}}, "states_at_the_fermi_level_per_eV_per_atom": 0.72, "mean_states_per_eV_per_atom_in_ranges_from_the_fermi_level": {"−1.5 to 0 eV": 0.6, "−0.3 to 0 eV": 0.9, "0 to 0.3 eV": 0.53, "0 to 1.5 eV": 1.33}, "shares_at_the_fermi_level_percent": {"Ba 5d": 42, "Sr 4d": 25, "Ca 3d": 8, "Pt 5d": 2, "the rest": 24}, "states_at_the_fermi_level_per_eV_per_atom_of_its_element": {"Ba 5d": 0.75, "Sr 4d": 0.89, "Ca 3d": 0.27, "Pt 5d": 0.06}}, "ground_state": {"method": "r²SCAN", "program": "our DFT code", "energy_above_hull_meV_per_atom": 57, "magnetic_order": "none"}, "notes_on_the_results": {"notes": ["Within 1.5 eV of the Fermi level the density of states, per eV and atom and averaged over about 0.1 eV, is highest (1.97) at +1.00 eV. Within 1.5 eV of the Fermi level it is lowest (0.14) at −1.20 eV."]}, "run_times": {"this_property": ["Our DFT code, r²SCAN single point with density of states, 2 runs (5 atoms, 6×6×6 k-mesh, 11×11×11 k-mesh for the density of states): 39 to 40 s each on 4 vCPUs (AMD EPYC).", "Of these, the runs added for the analysis of the shells (methods run: r²SCAN) used 2.7 vCPU-minutes.", "Of these, the runs added for the analysis of the Fermi level (methods run: r²SCAN) used 2.6 vCPU-minutes.", "A calculation may also rest on runs that weren't added for it."]}}